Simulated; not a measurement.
{"material": "monolayer MoSi₂N₄ on ZrSiTe", "family": "contacts to monolayer semiconductors", "design": {"channel": "MoSi2N4", "contact": "ZrSiTe", "face": null}, "system": "monolayer MoSi₂N₄ on ZrSiTe", "channel": "MoSi₂N₄", "contact": "ZrSiTe", "contact_structure": "ZrSiS type", "contact_face": "(001)", "method": "One unstrained sheet on a slab of the contact, relaxed in r²SCAN+rVV10 by our DFT code, with 0.1 eV of Gaussian smearing, from a structure that the learned potential PET-MAD had chosen and relaxed. The free sheet's HSE06 band edges, with spin–orbit shifts from r²SCAN in VASP, are placed by the electrostatic potential at the sheet's innermost atoms. The values are the cells' weighted mean.", "check_against_measurements": {"summary": "Against published spectra of 18 monolayers on clean conductors (such as those of Bruix et al.), hole barriers were 0.20 eV off (root mean square, and 0.64 at worst), and the change from one channel to another 0.13 eV off, while three monolayer transistors' electron barriers (Xing et al. and Liu et al.) were 0.16 to 0.63 eV under the calculated ones. The change from one contact to another is much less sure: in those spectra it was 0.23 eV off, no better than predicting no change (0.20), and in devices, mostly of thicker flakes that were calculated as one sheet, it was 0.34 eV off against 0.42, a gain that rests on one laboratory's series, with only 5 of 14 large calculated changes measured at half their size or more. One more measured contact gave no result, as its relaxation didn't settle. A later comparison, with one spectrum each of MoSSe, WSSe, PtTe₂, phosphorene, arsenene and PbI₂ (such as that of Sakano et al.), was worse: their hole barriers were 0.38 eV off (0.73 for phosphorene), and a change of channel 0.41 eV, against 0.73 for predicting none. Beyond those, only the dichalcogenides of Mo and W, PtSe₂, InSe and GaSe were compared. The other properties, the metallic compounds and most of the other contacts weren't.", "properties": {"electron barrier": {"bar": "missed, with an error of 0.23 eV in a change of contact in spectra, against 0.20 for predicting no change, though it met the bar in devices and, over all the spectra, for a change of channel", "least_change_taken_as_resolved": "0.45 eV"}, "hole barrier": {"bar": "missed, with an error of 0.23 eV in a change of contact in spectra, against 0.20 for predicting no change, though it met the bar in devices and, over all the spectra, for a change of channel", "least_change_taken_as_resolved": "0.45 eV"}}, "failed": {"a barrier's change between two contacts, against spectra": "an error in a change of 0.23 eV, against a bar of 0.40 and 0.20 for predicting no change, though it beat that against devices"}}, "limits": "This is an ideal, clean and static contact to an undoped sheet, unlike a metal that is evaporated straight onto one. The free sheet's edges are moved rigidly, which leaves out the contact's screening of the gap and the mixing of their states. Barriers read from transistors can be far lower. Only pure Fe, Co and Ni have spin, and no charge density wave is looked for, though a contact's free top layer can relax into one. The sheet can shift one thin slab's work function by up to about 0.3 eV.", "definitions": "The electron barrier is the sheet's conduction edge less the Fermi level, and the hole barrier the Fermi level less its valence edge. The spacing is between the two facing planes of atoms. The work of separation parts the two without letting either relax.", "free_sheet": {"structure": "MoSi₂N₄ type (α₁)", "lattice_A": [2.889, 2.889], "ionisation_energy_eV": 5.873, "electron_affinity_eV": 3.496}, "values": {"electron_barrier_eV": 1.234, "hole_barrier_eV": 1.143, "work_function_of_slab_underside_eV": 4.862, "vacuum_level_change_on_adding_sheet_eV": -0.135, "rigid_work_of_separation_J_per_m2": 0.283, "spacing_between_outer_planes_A": 3.545}, "cells": [{"contact_thickness": "1 layer", "contact_strains": [0.0186, -0.0199], "area_A2": 108.44, "weight": 1, "values": {"electron_barrier_eV": 1.234, "hole_barrier_eV": 1.143, "work_function_of_slab_underside_eV": 4.862, "vacuum_level_change_on_adding_sheet_eV": -0.135, "rigid_work_of_separation_J_per_m2": 0.283, "spacing_between_outer_planes_A": 3.545}, "largest_force_eV_per_A": 0.036, "structure_from_learned_potential": {"cell_A": [[-2.889, 10.009, 0.0], [-10.113, -2.502, 0.0], [0.0, 0.0, 31.705]], "symbols": ["Mo", "N", "Si", "N", "N", "Si", "N", "Mo", "N", "Si", "N", "N", "Si", "N", "Mo", "N", "Si", "N", "N", "Si", "N", "Mo", "N", "Si", "N", "N", "Si", "N", "Mo", "N", "Si", "N", "N", "Si", "N", "Mo", "N", "Si", "N", "N", "Si", "N", "Mo", "N", "Si", "N", "N", "Si", "N", "Mo", "N", "Si", "N", "N", "Si", "N", "Mo", "N", "Si", "N", "N", "Si", "N", "Mo", "N", "Si", "N", "N", "Si", "N", "Mo", "N", "Si", "N", "N", "Si", "N", "Mo", "N", "Si", "N", "N", "Si", "N", "Mo", "N", "Si", "N", "N", "Si", "N", "Mo", "N", "Si", "N", "N", "Si", "N", "Mo", "N", "Si", "N", "N", "Si", "N", "Te", "Te", "Te", "Te", "Te", "Te", "Te", "Te", "Zr", "Zr", "Zr", "Zr", "Zr", "Zr", "Zr", "Zr", "Si", "Si", "Si", "Si", "Si", "Si", "Si", "Si", "Si", "Si", "Si", "Si", "Si", "Si", "Si", "Si", "Zr", "Zr", "Zr", "Zr", "Zr", "Zr", "Zr", "Zr", "Te", "Te", "Te", "Te", "Te", "Te", "Te", "Te"], "positions_A": [[-17.228, 5.238, 21.205], [-17.229, 6.907, 22.466], [-17.229, 6.906, 24.2], [-15.784, 6.072, 24.704], [-17.228, 6.907, 19.944], [-17.228, 6.906, 18.208], [-15.784, 6.073, 17.704], [-18.674, 7.739, 21.206], [-18.674, 9.409, 22.466], [-18.674, 9.408, 24.2], [-17.228, 8.575, 24.705], [-18.674, 9.408, 19.947], [-18.672, 9.408, 18.214], [-17.23, 8.573, 17.711], [-20.118, 10.242, 21.204], [-20.119, 11.911, 22.465], [-20.118, 11.91, 24.2], [-18.673, 11.077, 24.705], [-20.12, 11.913, 19.941], [-20.116, 11.912, 18.203], [-18.669, 11.076, 17.716], [-14.34, 5.238, 21.204], [-14.341, 6.907, 22.465], [-14.34, 6.906, 24.199], [-12.895, 6.072, 24.705], [-14.341, 6.908, 19.942], [-14.339, 6.908, 18.205], [-12.894, 6.072, 17.711], [-15.784, 7.74, 21.204], [-15.785, 9.409, 22.465], [-15.784, 9.408, 24.199], [-14.339, 8.574, 24.704], [-15.785, 9.41, 19.941], [-15.784, 9.409, 18.202], [-14.339, 8.576, 17.706], [-17.228, 10.241, 21.206], [-17.23, 11.911, 22.466], [-17.229, 11.91, 24.2], [-15.784, 11.077, 24.704], [-17.228, 11.911, 19.948], [-17.226, 11.911, 18.215], [-15.784, 11.079, 17.709], [-18.674, 12.744, 21.204], [-18.674, 14.413, 22.465], [-18.674, 14.412, 24.2], [-17.229, 13.579, 24.705], [-18.676, 14.414, 19.941], [-18.672, 14.413, 18.204], [-17.225, 13.578, 17.717], [-11.45, 5.238, 21.205], [-11.451, 6.907, 22.466], [-11.45, 6.906, 24.2], [-10.006, 6.072, 24.705], [-11.452, 6.909, 19.946], [-11.451, 6.909, 18.21], [-10.005, 6.076, 17.72], [-12.896, 7.74, 21.204], [-12.896, 9.409, 22.465], [-12.895, 9.408, 24.199], [-11.45, 8.575, 24.705], [-12.897, 9.41, 19.943], [-12.895, 9.41, 18.208], [-11.45, 8.577, 17.708], [-14.34, 10.242, 21.203], [-14.34, 11.911, 22.465], [-14.34, 11.91, 24.199], [-12.895, 11.077, 24.704], [-14.34, 11.912, 19.942], [-14.338, 11.912, 18.203], [-12.894, 11.078, 17.706], [-15.783, 12.744, 21.206], [-15.785, 14.414, 22.466], [-15.784, 14.412, 24.2], [-14.339, 13.579, 24.705], [-15.784, 14.414, 19.947], [-15.782, 14.415, 18.214], [-14.338, 13.584, 17.713], [-8.56, 5.237, 21.205], [-8.562, 6.907, 22.466], [-8.561, 6.906, 24.2], [-7.116, 6.072, 24.704], [-8.559, 6.906, 19.947], [-8.559, 6.907, 18.214], [-7.116, 6.074, 17.701], [-10.006, 7.74, 21.205], [-10.007, 9.409, 22.466], [-10.006, 9.408, 24.2], [-8.561, 8.575, 24.705], [-10.008, 9.41, 19.946], [-10.007, 9.41, 18.211], [-8.563, 8.574, 17.719], [-11.451, 10.243, 21.204], [-11.451, 11.911, 22.465], [-11.45, 11.91, 24.199], [-10.006, 11.077, 24.705], [-11.452, 11.913, 19.941], [-11.45, 11.912, 18.205], [-10.003, 11.078, 17.712], [-12.895, 12.744, 21.204], [-12.896, 14.413, 22.466], [-12.895, 14.412, 24.2], [-11.45, 13.579, 24.704], [-12.894, 14.413, 19.945], [-12.893, 14.415, 18.209], [-11.449, 13.58, 17.703], [-4.699, 6.882, 14.042], [-1.447, 4.996, 14.043], [-9.75, 5.621, 14.039], [-6.507, 3.753, 14.041], [-3.248, 1.878, 14.044], [0.003, -0.003, 14.044], [-8.307, 0.622, 14.046], [-5.05, -1.249, 14.04], [-3.974, 4.377, 12.65], [-0.72, 2.497, 12.649], [-9.03, 3.12, 12.649], [-5.777, 1.25, 12.651], [-2.524, -0.625, 12.649], [-2.167, 7.502, 12.651], [-7.581, -1.88, 12.652], [-7.223, 6.253, 12.65], [-3.069, 5.942, 10.515], [-9.931, 1.562, 10.514], [-8.125, 4.69, 10.514], [-4.874, 2.815, 10.515], [-1.623, 0.938, 10.514], [-11.375, 6.567, 10.515], [-6.679, -0.313, 10.515], [-6.318, 7.82, 10.514], [-5.597, 5.317, 10.531], [-2.346, 3.44, 10.531], [-10.653, 4.065, 10.531], [-7.402, 2.189, 10.531], [-4.152, 0.313, 10.531], [-3.79, 8.445, 10.531], [-9.207, -0.939, 10.531], [-8.847, 7.194, 10.531], [-4.695, 6.881, 8.398], [-1.445, 5.004, 8.398], [-9.751, 5.63, 8.398], [-6.501, 3.753, 8.398], [-3.25, 1.877, 8.398], [0.0, 0.0, 8.398], [-8.307, 0.626, 8.398], [-5.056, -1.251, 8.398], [-3.973, 4.379, 7.0], [-0.722, 2.502, 7.0], [-9.029, 3.128, 7.0], [-5.779, 1.251, 7.0], [-2.528, -0.626, 7.0], [-2.167, 7.507, 7.0], [-7.584, -1.877, 7.0], [-7.223, 6.256, 7.0]]}, "structure_after_dft": {"cell_A": [[-2.889, 10.009, 0.0], [-10.113, -2.502, 0.0], [0.0, 0.0, 31.705]], "symbols": ["Mo", "N", "Si", "N", "N", "Si", "N", "Mo", "N", "Si", "N", "N", "Si", "N", "Mo", "N", "Si", "N", "N", "Si", "N", "Mo", "N", "Si", "N", "N", "Si", "N", "Mo", "N", "Si", "N", "N", "Si", "N", "Mo", "N", "Si", "N", "N", "Si", "N", "Mo", "N", "Si", "N", "N", "Si", "N", "Mo", "N", "Si", "N", "N", "Si", "N", "Mo", "N", "Si", "N", "N", "Si", "N", "Mo", "N", "Si", "N", "N", "Si", "N", "Mo", "N", "Si", "N", "N", "Si", "N", "Mo", "N", "Si", "N", "N", "Si", "N", "Mo", "N", "Si", "N", "N", "Si", "N", "Mo", "N", "Si", "N", "N", "Si", "N", "Mo", "N", "Si", "N", "N", "Si", "N", "Te", "Te", "Te", "Te", "Te", "Te", "Te", "Te", "Zr", "Zr", "Zr", "Zr", "Zr", "Zr", "Zr", "Zr", "Si", "Si", "Si", "Si", "Si", "Si", "Si", "Si", "Si", "Si", "Si", "Si", "Si", "Si", "Si", "Si", "Zr", "Zr", "Zr", "Zr", "Zr", "Zr", "Zr", "Zr", "Te", "Te", "Te", "Te", "Te", "Te", "Te", "Te"], "positions_A": [[-17.234, 5.232, 21.156], [-17.234, 6.9, 22.4], [-17.234, 6.9, 24.135], [-15.789, 6.066, 24.631], [-17.234, 6.899, 19.91], [-17.236, 6.899, 18.175], [-15.791, 6.066, 17.674], [-18.679, 7.734, 21.156], [-18.679, 9.402, 22.401], [-18.679, 9.403, 24.136], [-17.234, 8.569, 24.631], [-18.679, 9.401, 19.912], [-18.679, 9.401, 18.179], [-17.237, 8.566, 17.682], [-20.124, 10.236, 21.154], [-20.123, 11.904, 22.4], [-20.123, 11.905, 24.135], [-18.679, 11.071, 24.632], [-20.125, 11.905, 19.907], [-20.124, 11.904, 18.171], [-18.676, 11.069, 17.688], [-14.345, 5.232, 21.154], [-14.345, 6.9, 22.4], [-14.345, 6.9, 24.135], [-12.9, 6.066, 24.632], [-14.346, 6.9, 19.907], [-14.346, 6.9, 18.172], [-12.901, 6.064, 17.68], [-15.79, 7.734, 21.154], [-15.789, 9.402, 22.4], [-15.789, 9.403, 24.135], [-14.345, 8.568, 24.631], [-15.79, 9.402, 19.907], [-15.791, 9.402, 18.171], [-14.346, 8.568, 17.677], [-17.234, 10.236, 21.156], [-17.234, 11.905, 22.401], [-17.234, 11.905, 24.136], [-15.789, 11.071, 24.631], [-17.233, 11.904, 19.913], [-17.233, 11.903, 18.18], [-15.79, 11.071, 17.679], [-18.679, 12.739, 21.154], [-18.679, 14.407, 22.4], [-18.679, 14.407, 24.135], [-17.234, 13.573, 24.632], [-18.68, 14.407, 19.907], [-18.679, 14.406, 18.171], [-17.233, 13.57, 17.687], [-11.456, 5.232, 21.156], [-11.456, 6.901, 22.401], [-11.456, 6.9, 24.136], [-10.011, 6.066, 24.632], [-11.457, 6.901, 19.911], [-11.458, 6.9, 18.177], [-10.012, 6.068, 17.691], [-12.901, 7.734, 21.154], [-12.901, 9.403, 22.399], [-12.9, 9.403, 24.134], [-11.456, 8.569, 24.631], [-12.901, 9.402, 19.907], [-12.901, 9.402, 18.172], [-11.456, 8.568, 17.678], [-14.345, 10.236, 21.153], [-14.345, 11.904, 22.4], [-14.345, 11.905, 24.135], [-12.9, 11.071, 24.631], [-14.345, 11.905, 19.908], [-14.346, 11.905, 18.172], [-12.902, 11.07, 17.676], [-15.789, 12.738, 21.156], [-15.79, 14.407, 22.401], [-15.79, 14.407, 24.136], [-14.345, 13.573, 24.631], [-15.789, 14.407, 19.912], [-15.79, 14.406, 18.179], [-14.345, 13.576, 17.685], [-8.566, 5.232, 21.156], [-8.566, 6.9, 22.401], [-8.566, 6.9, 24.136], [-7.122, 6.066, 24.631], [-8.565, 6.899, 19.912], [-8.567, 6.899, 18.178], [-7.123, 6.066, 17.672], [-10.011, 7.734, 21.156], [-10.012, 9.402, 22.401], [-10.011, 9.403, 24.136], [-8.566, 8.569, 24.632], [-10.012, 9.402, 19.911], [-10.013, 9.402, 18.177], [-8.569, 8.566, 17.69], [-11.456, 10.237, 21.154], [-11.456, 11.905, 22.4], [-11.456, 11.905, 24.135], [-10.011, 11.071, 24.632], [-11.456, 11.905, 19.907], [-11.456, 11.904, 18.172], [-10.009, 11.07, 17.682], [-12.9, 12.738, 21.155], [-12.9, 14.406, 22.401], [-12.9, 14.407, 24.136], [-11.455, 13.573, 24.631], [-12.899, 14.406, 19.911], [-12.9, 14.407, 18.177], [-11.457, 13.572, 17.674], [-4.696, 6.885, 14.134], [-1.445, 5.0, 14.138], [-9.75, 5.626, 14.131], [-6.504, 3.754, 14.134], [-3.248, 1.879, 14.141], [0.001, 0.001, 14.14], [-8.308, 0.624, 14.14], [-5.051, -1.248, 14.132], [-3.973, 4.379, 12.768], [-0.722, 2.501, 12.767], [-9.03, 3.125, 12.767], [-5.778, 1.252, 12.768], [-2.526, -0.623, 12.767], [-2.167, 7.506, 12.768], [-7.584, -1.876, 12.768], [-7.222, 6.256, 12.767], [-3.07, 5.943, 10.627], [-9.932, 1.563, 10.626], [-8.126, 4.691, 10.626], [-4.876, 2.815, 10.627], [-1.625, 0.939, 10.626], [-11.376, 6.568, 10.627], [-6.681, -0.312, 10.627], [-6.32, 7.82, 10.626], [-5.598, 5.317, 10.652], [-2.348, 3.44, 10.652], [-10.654, 4.066, 10.652], [-7.404, 2.189, 10.652], [-4.153, 0.313, 10.652], [-3.791, 8.445, 10.652], [-9.209, -0.939, 10.652], [-8.848, 7.194, 10.652], [-4.695, 6.881, 8.511], [-1.445, 5.004, 8.511], [-9.751, 5.63, 8.511], [-6.501, 3.753, 8.511], [-3.25, 1.877, 8.511], [0.0, 0.0, 8.511], [-8.307, 0.626, 8.511], [-5.056, -1.251, 8.511], [-3.973, 4.379, 7.138], [-0.722, 2.502, 7.138], [-9.029, 3.128, 7.138], [-5.779, 1.251, 7.138], [-2.528, -0.626, 7.138], [-2.167, 7.507, 7.138], [-7.584, -1.877, 7.138], [-7.223, 6.256, 7.138]]}}], "run_times": ["starting structure from the learned potential PET-MAD (153 atoms): 69 s on 16 vCPUs (AMD EPYC).", "r²SCAN+rVV10 relaxation in our DFT code (153 atoms): 918 s on 60 vCPUs (Intel Xeon).", "r²SCAN+rVV10 single point in our DFT code (153 atoms): 217 s on 60 vCPUs (Intel Xeon).", "r²SCAN+rVV10 single points on the whole and its two parts in our DFT code (153 atoms): 127 s on 60 vCPUs (AMD EPYC)."]}